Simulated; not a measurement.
{"formula": "Sc4GaO", "space_group": "Cmcm", "property": "orbital make-up of the electronic states", "method": {"name": "r²SCAN, with Löwdin's projections of the states", "program": "our DFT code", "known_error": "In our tests on 61 crystals, our DFT code and VASP agreed within 0.05 eV on a centre and 1 point on a share nine times in ten, but another choice of orbitals often changes a share by 10 to 60% of itself, and typically moves a centre by 0.1 eV, or by 0.3 for an early metal's d and 0.7 for a metal's p."}, "notes": ["Our DFT code projects the states on free atoms' orbitals, made orthogonal by Löwdin's method, and our own script averages over energy, so counts and shares are approximate.", "A shell's centre is the mean energy of the middle 80% of its filled states, over all its element's atoms, and its marks are the means around their 10% and 90% points. Its count includes its share of the bonds, so a formally empty shell has one too.", "What a shell has below the lowest energy that is counted, as in the 2s bands of N, O and F, is left out, so its count can be short.", "Energies are from the Fermi level, and states are counted down to −12 eV, or −17 for Ga 4s. A shell may have gaps between its marks, so its centre is a mean and needn't be a level. Weight in a distant band can pull a mark far out, and the centre too.", "Densities of states are of both spins, and are converged to about 5%, except beside narrow peaks and in dips. Those at the Fermi level are averaged over about 0.1 eV, so beside a steep edge they take in its tail.", "The rest of the states lies in shells that aren't named, such as most elements' outer s, or in no orbital, as between the atoms. Most metals' empty p shells aren't projected on, so their neighbours' counts and shares take in part of that weight.", "The d shell of Sc is wide enough to take in part of the neighbours' states, so its weight in the filled states and at the Fermi level can be too high."], "structure": {"cell": {"a": 4.518, "b": 15.522, "c": 6.04}, "sites": [["Sc", "4a", 0, 0, 0], ["Sc", "4c", 0, 0.3969, 0.25], ["Sc", "8f", 0, 0.1952, 0.007], ["Ga", "4c", 0, 0.6047, 0.25], ["O", "4c", 0, 0.9038, 0.25]], "relaxed_in": "r²SCAN", "starting_structure": "a calculated one from the Alexandria database"}, "values": {"filled_shells": {"Sc 3d": {"electrons_per_atom": 1.9, "centre_eV": -1.59, "lower_mark_eV": -6.2, "upper_mark_eV": -0.2}, "Ga 4s": {"electrons_per_atom": 1.2, "centre_eV": -6.65, "lower_mark_eV": -7.6, "upper_mark_eV": -5.2}, "Ga 4p": {"electrons_per_atom": 2.8, "centre_eV": -2.23, "lower_mark_eV": -3.4, "upper_mark_eV": -1.3}, "O 2p": {"electrons_per_atom": 4.9, "centre_eV": -6.99, "lower_mark_eV": -7.6, "upper_mark_eV": -6.3}}, "states_at_the_fermi_level_per_eV_per_atom": 0.64, "mean_states_per_eV_per_atom_in_ranges_from_the_fermi_level": {"−1.5 to 0 eV": 0.59, "−0.3 to 0 eV": 0.82, "0 to 0.3 eV": 0.61, "0 to 1.5 eV": 0.93}, "shares_at_the_fermi_level_percent": {"Sc 3d": 88, "Ga 4p": 2, "O 2p": 1, "the rest": 8}, "states_at_the_fermi_level_per_eV_per_atom_of_its_element": {"Sc 3d": 0.85, "Ga 4s": 0.011, "Ga 4p": 0.083, "O 2p": 0.049}}, "ground_state": {"method": "r²SCAN", "program": "our DFT code", "energy_above_hull_meV_per_atom": 99, "magnetic_order": "none"}, "notes_on_the_results": {"notes": ["Within 1.5 eV of the Fermi level the density of states, per eV and atom and averaged over about 0.1 eV, is highest (1.40) at the upper end of that range. Within 1.5 eV of the Fermi level it is lowest (0.18) at −0.80 eV."]}, "run_times": {"this_property": ["Our DFT code, r²SCAN single point with density of states (12 atoms, 384 k-points, 2,475-point k-mesh for the density of states): 48 s on 16 vCPUs (AMD EPYC)."]}}